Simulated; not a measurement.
{"formula": "Cr2(PO4)3", "space_group": "R-3c", "property": "magnetic ground state among collinear orders", "method": {"name": "r²SCAN+U (U = 1 eV on Cr)", "program": "dft", "known_error": "On oxides and halides with a U in our tests, it told rightly whether a magnet has a net moment or is an antiferromagnet in 158 of 184, missed measured ordered moments by 0.3 μB on average, and gave an order to 10 of 11 that really have none. Its competing phases and elements may have used any of our builds. Put on one zero, their energies agreed within 0.13 meV per atom in nine of ten, but about one magnetic run in fifty ended in another state."}, "notes": ["The moments are spins alone, and a site's is that within a sphere whose radius is about 0.4 of its atom's shortest bond.", "A label such as O1 counts that element's sites, in the structure's order.", "The polarisation is averaged over about 0.1 eV."], "caution": "Some of these results are doubtful; see the notes after them.", "structure": {"cell": {"a": 8.418, "c": 20.819}, "sites": [["Cr", "12c", 0, 0, 0.1386], ["P", "18e", 0.2846, 0, 0.25], ["O", "36f", 0.0173, 0.1932, 0.1895], ["O", "36f", 0.0251, 0.1898, 0.9145]], "relaxed_in": "r²SCAN+U (U = 1 eV on Cr)", "starting_structure": "a calculated one from the Alexandria database"}, "values": {"magnetic_order": "ferromagnetic", "kind_of_order_is_decided_in_this_method": true, "net_moment_μB_per_formula_unit": 3.0, "magnetisation_T": 0.16, "site_moments_μB": {"Cr": 1.72, "O1": -0.06, "O2": -0.11}, "spin_polarisation_at_fermi_level_percent": 100, "whole_band_gap_of_the_insulating_spin_eV": 3.18, "list_of_orders": [{"order": "parallel spins", "energy_meV_per_magnetic_atom": 0}, {"order": "spins opposed in all of the Cr–Cr pairs at 4.64 Å and 1/3 at 5.00 Å", "energy_meV_per_magnetic_atom": 58}, {"order": "spins opposed in none of the Cr–Cr pairs at 4.64 Å and 1/3 at 5.00 Å", "energy_meV_per_magnetic_atom": 73}, {"order": "spins opposed in all of the Cr–Cr pairs at 4.64 Å and 2/3 at 5.00 Å", "energy_meV_per_magnetic_atom": 90}]}, "ground_state": {"method": "r²SCAN+U", "program": "dft", "energy_above_hull_meV_per_atom": 81}, "notes_on_the_results": {"notes": ["By their coarse meshes of k-points, the list's energies can be several meV off.", "This is the lowest state found from 30 collinear starts. The list's distances and energies, per Cr, are from rougher runs with fewer k-points, on one structure close to the final one. With the two compared states relaxed and with the full k-points, the best other state (spins opposed in none of the pairs at 4.64 Å and 1/3 at 5.00 Å) lies 25 meV per Cr higher. The list leaves out further states, from +95 up.", "The best other state has relaxed into a structure that differs from the ground state's by a strain of up to 2.7% and shifts of up to 0.51 Å. A start with parallel spins that is relaxed from there reaches no clearly lower form.", "A distortion to a lower symmetry shifts atoms by up to 0.01 Å, which is averaged out in the structure that is given.", "The electrons with a U may settle in several states, and this is the lowest that a search found in this cell.", "It is a half-metal, with its gap in the minority spin.", "The crystal comes out as a metal with its U, which suits insulators: a U favours moments, and an order of charges or orbitals that would open a gap can be missed."]}}